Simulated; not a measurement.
{"formula": "PbCuNiF6", "space_group": "C2/c", "property": "orbital make-up of the electronic states", "method": {"name": "r²SCAN+U (U = 3 eV on Cu and 2.4 eV on Ni), with Löwdin's projections of the states", "program": "our DFT code", "known_error": "In our tests on eleven compounds of Cr to Ni, VASP's U, which acts on other orbitals than our DFT code's, gave the d states 1 to 9 points more of the valence edge, in one made the lowest empty state another band's, and moved the d states' centre up by up to 0.4 eV and the anion's p down by up to 0.6 in the five where those were compared, while another choice of orbitals often changes a share by 10 to 60% of itself."}, "notes": ["Our DFT code projects the states on free atoms' orbitals, made orthogonal by Löwdin's method, and our own script averages over energy, so counts and shares are approximate.", "A shell's centre is the mean energy of the middle 80% of its filled states, over all its element's atoms, and its marks are the means around their 10% and 90% points. Its count includes its share of the bonds, so a formally empty shell has one too.", "What a shell has below the lowest energy that is counted, as in the 2s bands of N, O and F, is left out, so its count can be short.", "Energies are from the valence-band top, and states are counted down to −12 eV, or −17 for Pb 6s. A shell may have gaps between its marks, so its centre is a mean and needn't be a level. Weight in a distant band can pull a mark far out, and the centre too.", "The U lowers the filled states of the shell that it acts on and raises the empty ones, so these figures depend on its size.", "The shares of the highest filled and the lowest empty state are means over any states that are degenerate with them. Those within 0.3 eV can differ, since a flatter band nearby can outweigh that state.", "The rest of the states lies in shells that aren't named, such as most elements' outer s, or in no orbital, as between the atoms. Most metals' empty p shells aren't projected on, so their neighbours' counts and shares take in part of that weight.", "These states are calculated without spin–orbit coupling, which would split Pb 6p.", "The remaining notes are on the crystal's structure and ground state.", "In our tests on five chlorides and bromides, the gap in r²SCAN with a U was up to 1.5 eV too narrow. We have tested no fluoride, whose gap may be several eV too narrow.", "r²SCAN+U can choose the wrong magnetic order, or give one to a crystal that really has none.", "Where Cu is beyond divalent, the gap and the moments can be false: r²SCAN with a U gave both to LaCuO₃, whose films are paramagnetic metals (Wang et al., arXiv:2504.07369, 2025).", "With a U, an order of the d orbitals can distort a crystal far more than it really does."], "caution": "The crystal's structure or ground state is in some doubt; see the notes after the results.", "structure": {"cell": {"a": 5.211, "b": 9.317, "c": 10.554, "beta": 91.06}, "sites": [["Pb", "4a", 0, 0, 0], ["Cu", "4e", 0, 0.3331, 0.25], ["Ni", "4e", 0, 0.6666, 0.25], ["F", "8f", 0.1376, 0.4928, 0.6452], ["F", "8f", 0.1886, 0.1847, 0.1389], ["F", "8f", 0.1922, 0.1802, 0.6504]], "relaxed_in": "r²SCAN+U (U = 3 eV on Cu and 2.4 eV on Ni)", "starting_structure": "a calculated one from the Alexandria database"}, "values": {"filled_shells": {"Pb 6s": {"electrons_per_atom": 1.9, "centre_eV": -4.65, "lower_mark_eV": -7.0, "upper_mark_eV": -0.4}, "Pb 6p": {"electrons_per_atom": 0.6, "centre_eV": -3.85, "lower_mark_eV": -5.4, "upper_mark_eV": -1.5}, "Cu 3d": {"electrons_per_atom": 9.1, "centre_eV": -3.24, "lower_mark_eV": -5.6, "upper_mark_eV": -1.1}, "Ni 3d": {"electrons_per_atom": 8.1, "centre_eV": -2.01, "lower_mark_eV": -5.1, "upper_mark_eV": -0.6}, "F 2p": {"electrons_per_atom": 5.7, "centre_eV": -3.38, "lower_mark_eV": -5.3, "upper_mark_eV": -1.3}}, "shares_within_0.3_eV_of_the_valence_band_top_percent": {"F 2p": 49, "Cu 3d": 25, "Pb 6s": 14, "Ni 3d": 11, "the rest": 1}, "shares_within_0.3_eV_of_the_conduction_band_bottom_percent": {"Cu 3d": 79, "F 2p": 16, "Pb 6p": 1, "the rest": 3}, "shares_of_the_highest_filled_state_percent": {"F 2p": 54, "Cu 3d": 19, "Pb 6s": 19, "Ni 3d": 7, "the rest": 1}, "shares_of_the_lowest_empty_state_percent": {"Cu 3d": 78, "F 2p": 15, "Pb 6p": 2, "Pb 6s": 1, "the rest": 3}}, "ground_state": {"method": "r²SCAN+U", "program": "our DFT code", "energy_above_hull_meV_per_atom": 29, "magnetic_order": "antiferromagnetic"}, "notes_on_the_results": {"notes": ["The remaining notes are on the crystal's structure and ground state.", "The crystal's relaxation began in space group P-31c with 18 atoms in the primitive cell, and didn't keep that symmetry.", "The electrons with a U may settle in several states, and this is the lowest that a search found in this cell."]}, "run_times": {"this_property": ["Our DFT code, r²SCAN+U single point with density of states (36 atoms, 45 k-points, 396-point k-mesh for the density of states, spin-polarised): 2.2 min on 16 vCPUs (Intel Xeon)."]}}